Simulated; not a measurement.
{"formula": "KBiF6", "space_group": "P4_2/mcm", "property": "relaxed structure and formation energy", "method": {"name": "r²SCAN", "program": "dft", "known_error": "On oxides and halides in our tests, it missed measured formation enthalpies by 0.07 eV per atom and volumes by 1% on average. Its competing phases and elements may have used one too. Put on one zero, their energies agreed within 0.13 meV per atom in nine of ten, but about one magnetic run in fifty ended in another state."}, "notes": ["The values with spin–orbit coupling rest on a further run, with no atom moved. All the others leave it out. In our tests on four compounds of Pb, formation energies lay 0.12 eV per atom below measured enthalpies on average without the coupling, and 0.03 below with it.", "The hull is built from a list of measured and predicted phases of these elements, in the same method. Most of those were relaxed by a learned potential and then loosely by DFT, which in a few left the potential's cell as it was.", "Without spin–orbit coupling, which lowers free atoms of Tl, Pb, Bi and Po, the cohesive energy is too high.", "A label such as F1 counts that element's sites, in the structure's order.", "The formation energy is relative to bcc K, rhombohedral Bi and F₂ molecules.", "The relaxed crystal is itself among the listed phases, one from the Materials Project.", "The gap of a halide in r²SCAN is typically 25 to 35% too narrow, by our tests."], "structure": {"cell": {"a": 5.398, "c": 9.637}, "sites": [["K", "2b", 0, 0, 0.25], ["Bi", "2c", 0.5, 0.5, 0], ["F", "4i", 0.2363, 0.2363, 0], ["F", "8o", 0.3119, 0.3119, 0.3556]], "relaxed_in": "r²SCAN", "before_relaxation": {"source": "a calculated one from the Materials Project", "space_group": "P-4c2", "cell": {"a": 5.451, "c": 10.126}, "sites": [["K", "2c", 0, 0, 0], ["Bi", "2b", 0.5, 0.5, 0.25], ["F", "4e", 0.2333, 0.2333, 0.25], ["F", "8j", 0.2984, 0.3215, 0.6086]]}}, "values": {"formation_energy_eV_per_atom": -2.382, "energy_above_hull_meV_per_atom": 5, "cohesive_energy_eV_per_atom": 3.43, "band_gap_eV": 3.89, "gap_is_direct": true, "least_direct_gap_eV": 3.89, "density_g_per_cm3": 4.28, "volume_Å3_per_atom": 17.55, "magnetic_order": "none", "formation_energy_with_spin_orbit_eV_per_atom": -2.316, "band_gap_with_spin_orbit_eV": 3.92, "least_direct_gap_with_spin_orbit_eV": 3.92, "dimensions_of_bonding": 3, "is_polar": false, "nearest_neighbours_Å": {"Bi–F": 2.0, "K–F": 2.59}, "neighbours": {"K": "8 F (4 at 2.59 and 4 at 3.01 Å) [KF₈ triangular dodecahedron]", "Bi": "6 F (4 at 2.00 and 2 at 2.01 Å) [BiF₆ octahedron]", "F1": "1 Bi at 2.01 Å and 2 K at 3.01 Å", "F2": "1 Bi at 2.00 Å and 1 K at 2.59 Å"}, "lowest_mixture_of_other_formulas": [{"formula": "K2BiF7", "space_group": "P2_1/c", "share_of_atoms": 0.625, "formation_energy_eV_per_atom": -2.562, "structure_is_by_analogy": true}, {"formula": "BiF5", "space_group": "I4/m", "share_of_atoms": 0.375, "formation_energy_eV_per_atom": -1.941, "structure_is_from": "the Materials Project"}], "energy_above_that_mixture_meV_per_atom": -53}, "measured": ["Measured on KBiF6 (P-4c2): volume 17.33 Å³/atom (diffraction)."], "notes_on_the_results": {"notes": ["DFT reaches this structure both by itself and after a learned potential has taken the relaxation's first steps. No distortion of lower symmetry was looked for, except any that an order of spins or orbitals brings, so the crystal may be unstable against one.", "The crystal's relaxation began in space group P-4c2 with 16 atoms in the primitive cell, and ended within 0.03 Å of the higher symmetry of space group P4_2/mcm.", "The crystal lies 5 meV per atom above another structure of this formula, one built by analogy with a form of RbBiF₆, in space group R-3. That structure has a formation energy of −2.387 eV per atom and 15.5 Å³ per atom, and is listed with 8 atoms in its primitive cell. On its own mesh of k-points, that structure's gap is 3.8 eV in r²SCAN.", "No moments survive from a start with parallel spins.", "The band gap is direct, at Γ."]}, "run_times": {"relaxation_and_ground_state": ["r²SCAN single point, 3 runs (16 atoms): from 9 s (32 k-points) to 24 s (36 k-points, spin-polarised) on 4 vCPUs (AMD EPYC), summing to 53 s.", "r²SCAN relaxation, 2 runs (16 atoms, 6 steps): 20 s (18 k-points) and 28 s (36 k-points) on 4 vCPUs (AMD EPYC).", "r²SCAN relaxation (16 atoms, 128 k-points, 2 steps): 10 s on 16 vCPUs (AMD EPYC).", "r²SCAN single point with band energies, 2 runs (16 atoms, 36 k-points): 9 s (bands at 3 k-points) and 16 s (bands at 43 k-points) on 4 vCPUs (AMD EPYC).", "r²SCAN+SOC single point with band energies (16 atoms, 32 k-points, bands at 9 k-points): 17 s on 16 vCPUs (AMD EPYC).", "Together these used 16 vCPU-minutes."]}}